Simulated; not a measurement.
{"material": "amorphous Al₆₇B₃₃ oxide", "family": "silicate glasses and oxynitrides", "design": {"base": "Al", "second": "B", "second_percent": 33, "third": null, "third_percent": 0, "fourth": null, "fourth_percent": 0, "nitrogen": 0}, "nominal_atomic_percent": {"Al": 26.8, "B": 13.2, "O": 60.0}, "method": "One cell of this glass, which learned potentials quenched from the melt and DFT then relaxed. One cell's values scatter about the glass's. Springs kept the hot anions from pairing. So fast a quench leaves more disorder than a real glass has, and the composition may really crystallise or unmix. VASP then calculated the cells in r²SCAN+rVV10 at one k-point, without spin. A cell counts as relaxed if no force is over 0.15 eV/Å. A learned potential proposes how the ions follow a strain or a field, and directions in which it slides are pinned. That can leave one cell's modulus a fifth too high. The moduli are Voigt's averages, an upper bound. Neighbours are counted within 1.32 times the cation's usual distance to its three nearest anions, and their means are over the cations. The mean bond length averages each kind of bond's median. The formation energy is from the elements' crystals and molecules, whose runs had their own cutoff and k-meshes, with no correction. The electrons' responses are plain r²SCAN's. The spectrum is of independent electrons on a finer mesh, with the empty bands raised by HSE06's shift. Tauc's line is fitted where α is 30,000 to 200,000 per cm, and no gap is given where it ends well below the cells' lowest transitions. The index is at 633 nm, from ε∞ in a finite field, with that spectrum's dispersion.", "check_against_measurements": {"summary": "Against measurements on dense films and bulk glasses of oxides and oxynitrides, this method's mean error, and its root-mean-square error in a change, were: density 1% low and 5% (45 cases); Young's modulus 18% low and 21% (29 cases); index 1% high and 3% (34 cases); dielectric constant κ 3% low and 37% (76 cases); Tauc gap 13% low and 23% (31 cases, and 1 with no value). Over amorphous materials of all sorts, they were 1% high and 2% for 50 bond lengths, and 1% high and 13% for 53 coordination numbers. No formation energy or thermal conductivity was compared.", "properties": {"density": {"bar": "met", "least_change_taken_as_resolved": "12%"}, "Young's modulus": {"bar": "missed, with an error in a change of 21% (23% among films), against a bar of 11% and 64% for predicting no change", "least_change_taken_as_resolved": "26%"}, "refractive index": {"bar": "missed, with an error in a change of 4.1% among films, against a bar of 3.5% and 19% for predicting no change", "least_change_taken_as_resolved": "7%"}, "dielectric constant κ": {"bar": "missed, with an error in a change of 37% (45% among films), against a bar of 15% and 90% for predicting no change", "least_change_taken_as_resolved": "45%"}, "Tauc gap": {"bar": "missed, with an error in a change of 23%, against a bar of 9% and 39% for predicting no change", "least_change_taken_as_resolved": "26%"}, "mean bond length": {"bar": "missed, with an error in a change of 2.7% among films, against a bar of 2% and 22% for predicting no change", "least_change_taken_as_resolved": "4%"}, "mean coordination number": {"bar": "missed, with an error in a change of 13% (15% among films), against a bar of 10% and 69% for predicting no change", "least_change_taken_as_resolved": "17%"}}}, "atoms_in_the_cell": {"Al": 27, "B": 13, "O": 60}, "density_g_per_cm3": 2.823, "youngs_modulus_gpa": 113.616, "mean_coordination": 4.1, "mean_bond_length_angstrom": 1.704, "formation_energy_ev_per_atom": -2.985, "static_dielectric_constant": 7.559, "refractive_index": 1.622, "tauc_gap_ev": 6.283, "bulk_modulus_gpa": 91.813, "shear_modulus_gpa": 43.909, "electronic_dielectric_constant": 2.597, "hse06_gap_between_levels_at_gamma_ev": 5.874, "failures": [], "structure_from_the_learned_potential": {"cubic_cell_side_angstrom": 10.257, "positions_angstrom": {"Al": [[10.208, 8.663, 1.206], [6.486, 10.107, 7.894], [0.589, 4.572, 4.208], [4.604, 8.279, 9.856], [8.215, 5.033, 8.409], [7.142, 5.468, 0.55], [3.479, 3.368, 5.152], [4.309, 1.918, 7.697], [2.929, 10.04, 1.454], [5.548, 3.453, 2.572], [2.02, 7.358, 8.055], [4.132, 5.175, 7.512], [5.507, 0.964, 0.342], [8.57, 2.173, 4.085], [0.596, 2.144, 2.29], [0.969, 4.678, 7.125], [9.97, 3.484, 9.79], [6.935, 7.393, 7.924], [1.809, 4.962, 1.383], [6.882, 6.944, 3.608], [3.588, 5.802, 3.976], [9.314, 6.468, 2.489], [2.615, 2.361, 10.169], [8.928, 9.793, 6.261], [4.732, 0.195, 5.184], [9.149, 6.625, 5.712], [1.382, 8.294, 3.366]], "B": [[8.048, 1.535, 8.899], [4.475, 4.349, 0.159], [4.434, 6.592, 1.911], [7.275, 9.858, 4.065], [2.723, 8.454, 5.295], [0.407, 6.656, 9.904], [5.364, 6.527, 6.003], [7.87, 2.698, 6.887], [0.793, 9.106, 5.995], [1.811, 2.26, 7.587], [6.364, 1.305, 2.684], [2.911, 1.153, 3.731], [8.526, 0.458, 1.539]], "O": [[0.413, 7.366, 8.757], [4.456, 9.798, 0.578], [1.583, 9.408, 4.737], [9.98, 3.149, 3.651], [8.181, 2.894, 5.621], [5.934, 8.709, 8.813], [2.328, 4.525, 4.447], [9.969, 8.109, 2.887], [8.217, 6.345, 7.148], [0.291, 10.221, 6.668], [1.898, 8.241, 6.526], [4.958, 7.044, 0.78], [1.707, 8.784, 1.639], [9.81, 8.274, 5.692], [5.376, 0.737, 6.831], [6.067, 0.401, 3.883], [2.714, 1.273, 7.515], [7.371, 3.577, 7.781], [9.777, 7.048, 0.655], [0.177, 5.399, 5.719], [1.962, 1.127, 0.938], [5.413, 6.521, 7.388], [4.597, 4.032, 3.843], [7.113, 0.58, 1.653], [2.582, 7.357, 4.269], [4.249, 3.476, 6.805], [7.019, 2.525, 3.15], [9.01, 1.976, 9.658], [1.534, 3.095, 6.536], [9.927, 4.459, 8.267], [0.774, 3.397, 1.035], [9.293, 1.213, 2.405], [1.309, 5.687, 10.16], [1.901, 1.936, 3.414], [4.551, 4.741, 9.179], [3.295, 3.828, 0.751], [2.391, 5.65, 7.574], [8.264, 0.335, 4.737], [9.06, 9.823, 0.707], [4.243, 5.829, 5.648], [8.481, 4.447, 0.01], [5.648, 4.388, 1.024], [0.581, 5.51, 2.68], [6.35, 7.012, 5.294], [7.317, 8.663, 3.583], [3.996, 8.946, 5.481], [3.696, 1.599, 4.829], [7.59, 9.016, 7.098], [3.182, 5.975, 2.117], [3.14, 8.04, 9.093], [8.531, 6.221, 4.13], [1.436, 2.7, 8.886], [8.108, 1.351, 7.462], [3.401, 0.056, 3.118], [5.203, 1.799, 1.941], [6.807, 0.959, 9.31], [7.149, 6.273, 9.291], [7.564, 6.305, 1.999], [5.109, 6.606, 3.113], [4.334, 1.895, 9.515]]}}, "structure_relaxed_by_dft": {"cubic_cell_side_angstrom": 10.247, "positions_angstrom": {"Al": [[10.2, 8.652, 1.195], [6.482, 10.098, 7.883], [0.59, 4.57, 4.21], [4.602, 8.282, 9.849], [8.21, 5.025, 8.409], [7.149, 5.45, 0.554], [3.485, 3.362, 5.136], [4.288, 1.903, 7.688], [2.924, 10.021, 1.443], [5.554, 3.458, 2.574], [2.022, 7.354, 8.054], [4.13, 5.166, 7.504], [5.493, 0.973, 0.339], [8.563, 2.174, 4.074], [0.597, 2.141, 2.286], [0.968, 4.676, 7.12], [9.974, 3.47, 9.776], [6.94, 7.388, 7.924], [1.813, 4.958, 1.388], [6.876, 6.944, 3.604], [3.586, 5.792, 3.978], [9.306, 6.467, 2.489], [2.596, 2.364, 10.173], [8.917, 9.807, 6.267], [4.732, 0.192, 5.178], [9.141, 6.627, 5.712], [1.385, 8.292, 3.358]], "B": [[8.043, 1.529, 8.893], [4.477, 4.342, 0.157], [4.428, 6.586, 1.911], [7.275, 9.845, 4.054], [2.725, 8.442, 5.296], [0.406, 6.643, 9.895], [5.362, 6.533, 6.001], [7.86, 2.691, 6.875], [0.79, 9.101, 5.997], [1.785, 2.24, 7.57], [6.354, 1.302, 2.678], [2.907, 1.146, 3.722], [8.514, 0.459, 1.525]], "O": [[0.406, 7.361, 8.746], [4.454, 9.793, 0.578], [1.579, 9.406, 4.732], [9.973, 3.149, 3.651], [8.158, 2.894, 5.609], [5.937, 8.7, 8.808], [2.328, 4.518, 4.445], [9.959, 8.11, 2.88], [8.21, 6.33, 7.144], [0.295, 10.223, 6.677], [1.895, 8.226, 6.524], [4.935, 7.046, 0.776], [1.709, 8.763, 1.627], [9.793, 8.276, 5.697], [5.365, 0.738, 6.826], [6.06, 0.399, 3.883], [2.698, 1.258, 7.482], [7.371, 3.559, 7.788], [9.76, 7.032, 0.659], [0.185, 5.406, 5.716], [1.948, 1.123, 0.949], [5.414, 6.517, 7.389], [4.602, 4.034, 3.847], [7.101, 0.578, 1.646], [2.579, 7.349, 4.26], [4.228, 3.465, 6.8], [7.017, 2.528, 3.147], [9.014, 1.963, 9.646], [1.498, 3.087, 6.527], [9.919, 4.46, 8.264], [0.785, 3.394, 1.033], [9.285, 1.211, 2.398], [1.321, 5.688, 10.154], [1.898, 1.938, 3.411], [4.552, 4.728, 9.162], [3.293, 3.827, 0.751], [2.389, 5.645, 7.574], [8.268, 0.338, 4.723], [9.047, 9.807, 0.694], [4.24, 5.825, 5.65], [8.482, 4.429, 0.016], [5.648, 4.391, 1.026], [0.581, 5.505, 2.68], [6.344, 7.033, 5.288], [7.318, 8.658, 3.552], [4.002, 8.932, 5.483], [3.703, 1.596, 4.817], [7.582, 9.003, 7.085], [3.182, 5.958, 2.126], [3.134, 8.061, 9.085], [8.523, 6.22, 4.131], [1.425, 2.685, 8.882], [8.102, 1.331, 7.448], [3.395, 0.043, 3.108], [5.192, 1.811, 1.935], [6.793, 0.965, 9.302], [7.152, 6.265, 9.292], [7.556, 6.297, 1.999], [5.108, 6.602, 3.115], [4.309, 1.894, 9.502]]}}, "run_times": ["melt and quench on the learned potential PET-MAD-S 1.6 (with VASP's single points, to correct its pressure), 6 runs (100 atoms): 5,980 to 6,864 s each on 4 vCPUs (AMD EPYC).", "r²SCAN+rVV10 relaxation in VASP, 6 runs (100 atoms): 182 to 390 s each on 16 vCPUs (AMD EPYC, Intel Xeon).", "r²SCAN response to a field in VASP, 4 runs (100 atoms): 573 to 1,222 s each on 16 vCPUs (AMD EPYC, Intel Xeon).", "r²SCAN+rVV10 force constants in VASP, 4 runs (100 atoms): 422 to 550 s each on 16 vCPUs (AMD EPYC).", "r²SCAN+rVV10 elastic constants in VASP, 6 runs (100 atoms): 522 to 1,308 s each on 16 vCPUs (AMD EPYC, Intel Xeon).", "HSE06 levels in VASP, 4 runs (100 atoms): 81 to 898 s each on 16 vCPUs (AMD EPYC, Intel Xeon).", "r²SCAN optical spectrum in VASP, 4 runs (100 atoms): 293 to 679 s each on 16 vCPUs (AMD EPYC)."]}